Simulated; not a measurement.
{"formula": "Ca5Au6Zn", "space_group": "Immm", "property": "Bader charges", "method": {"name": "r²SCAN, with Bader's analysis of the density", "program": "our DFT code", "known_error": "In our tests on over 100 crystals, our DFT code's and VASP's mean charges of an element differed by 0.01 e in the median, and by about 0.3 e at most, in perchlorates, where our DFT code's match a calculation with all the electrons."}, "notes": ["Sites are numbered by element in the order of the structure's list, and are given only where an element's atoms differ by 0.05 e or more.", "A Bader charge is not an oxidation state: in a salt it's usually smaller, and in an alloy it also counts how the atoms share the space.", "Our own script averages the atoms' charges, and gives any maximum of the density on a bond between two like atoms of a non-metal or metalloid to those atoms.", "Electrons between the atoms, as in an electride, count as an atom's unless the density has a maximum there.", "The values leave out spin–orbit coupling."], "values": {"mean_charges_e": {"Ca": 1.39, "Au": -1.23, "Zn": 0.42}, "charges_of_unlike_sites_e": {"Au1": -1.09, "Au2": -1.3}, "mean_basin_volumes_Å3": {"Ca": 13.6, "Au": 30.6, "Zn": 14.5}}, "structure": {"cell": {"a": 5.056, "b": 7.07, "c": 14.87}, "sites": [["Ca", "2a", 0, 0, 0], ["Ca", "4i", 0, 0, 0.3254], ["Ca", "4j", 0.5, 0, 0.1646], ["Au", "4h", 0, 0.2268, 0.5], ["Au", "8l", 0, 0.2754, 0.1516], ["Zn", "2d", 0.5, 0, 0.5]], "relaxed_in": "r²SCAN", "starting_structure": "a calculated one from the Alexandria database"}, "ground_state": {"method": "r²SCAN", "program": "our DFT code", "energy_above_hull_meV_per_atom": 84, "magnetic_order": "none"}, "notes_on_the_results": {"notes": ["The remaining notes are on the crystal's structure and ground state.", "The crystal's relaxation began in space group C2/m with 12 atoms in the primitive cell, and ended within 0.03 Å of the higher symmetry of space group Immm."]}, "run_times": {"this_property": ["Our DFT code, r²SCAN single point with Bader charges (12 atoms, 360 k-points): 12 s on 16 vCPUs (AMD EPYC)."]}}